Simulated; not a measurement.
{"formula": "Au8Zn2Ga", "space_group": "C2/m", "property": "Mössbauer parameters", "of": {"nucleus": "197Au"}, "method": {"name": "r²SCAN", "program": "dft", "known_error": "Those of linear gold(I) were 11 to 38% too small, and those of square-planar gold(III) up to 1.9 mm/s off, most of all where the measured one is near zero."}, "notes": ["Spin–orbit coupling is left out, which can move the gradients at and beside Au. In our tests it moved some heavy elements' by next to nothing, and Bi's in Bi₂Se₃ by over half.", "Where the asymmetry is near 1, the signs and Vzz's axis say little."], "caution": "Some of these results are doubtful; see the notes after them.", "structure": {"cell": {"a": 14.67, "b": 3.988, "c": 6.572, "beta": 103.37}, "sites": [["Au", "4i", 0.0996, 0, 0.4794], ["Au", "4i", 0.1689, 0, 0.9407], ["Au", "4i", 0.3282, 0, 0.7436], ["Au", "4i", 0.4733, 0, 0.253], ["Zn", "4i", 0.2946, 0, 0.3215], ["Ga", "2a", 0, 0, 0]], "relaxed_in": "r²SCAN", "starting_structure": "a calculated one from the Alexandria database"}, "values": {"sites": {"Au1": {"isomer_shift_mm_per_s": null, "quadrupole_splitting_mm_per_s": -0.7, "Vzz_1e21_V_per_m2": -6.11, "asymmetry": 0.7, "Vzz_axis": "along b"}, "Au2": {"isomer_shift_mm_per_s": null, "quadrupole_splitting_mm_per_s": 0.45, "Vzz_1e21_V_per_m2": 4.17, "asymmetry": 0.36, "Vzz_axis": "along b"}, "Au3": {"isomer_shift_mm_per_s": null, "quadrupole_splitting_mm_per_s": 1.78, "Vzz_1e21_V_per_m2": 15.0, "asymmetry": 0.87, "Vzz_axis": "at 60° to its shortest bond (to Zn)"}, "Au4": {"isomer_shift_mm_per_s": null, "quadrupole_splitting_mm_per_s": 0.85, "Vzz_1e21_V_per_m2": 6.97, "asymmetry": 0.98}}}, "ground_state": {"method": "r²SCAN", "program": "dft", "energy_above_hull_meV_per_atom": 24, "magnetic_order": "none"}, "notes_on_the_results": {"notes": ["The parameters are for atoms at rest. Velocities are for the γ ray of 77.3 keV. The splitting has the sign of eQVzz, for the ground level's tabulated quadrupole moment Q of +547 mb (Stone, IAEA, INDC(NDS)-0833, 2021). A site's number counts its element's sites in the structure's order.", "At Au1 the isomer shift comes out as +0.32 mm/s.", "At Au2 the isomer shift comes out as +0.65 mm/s.", "At Au2, a coarser mesh of k-points changes the quadrupole splitting by 0.04 mm/s.", "At Au3 the isomer shift comes out as +1.23 mm/s.", "At Au4 the isomer shift comes out as +0.86 mm/s.", "At Au4 the asymmetry is so near 1 that the quadrupole splitting and Vzz have no sign.", "By Löwdin's projections in the DFT code, Au1's d orbitals hold 9.77 electrons, and dxy + dx²−y² − (dxz + dyz)/2 − dz² is +0.02, with z along the axis of Vzz; Au3's d orbitals hold 9.76 electrons, and dxy + dx²−y² − (dxz + dyz)/2 − dz² is −0.02, with z along the axis of Vzz; Au4's d orbitals hold 9.72 electrons, and dxy + dx²−y² − (dxz + dyz)/2 − dz² is 0.00, with z along the axis of Vzz. These counts move charge from anions to cations, so they compare only between sites with like neighbours, and to about 0.03 electron. A positive imbalance makes Vzz more positive, but uneven p orbitals, which aren't counted, often outweigh it.", "The isomer shift is against a source in Pt, from the density at the nucleus by a straight line that is fitted to the measured shifts of 12 sites. It misses those by nearly a fifth of their range, so the shift isn't given as a value."]}, "run_times": {"this_property": ["r²SCAN single point with electric field gradients (11 atoms, 1,080 k-points): 62 s on 16 vCPUs (Intel Xeon).", "r²SCAN single point with electric field gradients on a coarser k-mesh as a check (11 atoms, 540 k-points): 28 s on 4 vCPUs (AMD EPYC).", "r²SCAN single point (11 atoms, 540 k-points): 24 s on 16 vCPUs (AMD EPYC).", "Together these used 25 vCPU-minutes."]}}